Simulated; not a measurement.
{"formula": "AgAuBi6", "space_group": "R-3", "property": "Bader charges", "method": {"name": "r²SCAN+rVV10, with Bader's analysis of the density", "program": "our DFT code", "known_error": "In our tests on over 100 crystals, our DFT code's and VASP's mean charges of an element differed by 0.01 e in the median, and by about 0.3 e at most, in perchlorates, where our DFT code's match a calculation with all the electrons."}, "notes": ["A Bader charge is not an oxidation state: in a salt it's usually smaller, and in an alloy it also counts how the atoms share the space.", "Our own script averages the atoms' charges, and gives any maximum of the density on a bond between two like atoms of a non-metal or metalloid to those atoms.", "Electrons between the atoms, as in an electride, count as an atom's unless the density has a maximum there.", "The values leave out spin–orbit coupling."], "values": {"mean_charges_e": {"Ag": -0.26, "Au": -0.7, "Bi": 0.16}, "mean_basin_volumes_Å3": {"Ag": 22.6, "Au": 25.7, "Bi": 30.0}}, "structure": {"cell": {"a": 7.176, "c": 15.365}, "sites": [["Ag", "3a", 0, 0, 0], ["Au", "3b", 0, 0, 0.5], ["Bi", "18f", 0.0042, 0.2808, 0.2506]], "relaxed_in": "r²SCAN+rVV10", "starting_structure": "a calculated one from the Alexandria database"}, "ground_state": {"method": "r²SCAN+rVV10", "program": "our DFT code", "energy_above_hull_meV_per_atom": 126, "magnetic_order": "none"}, "run_times": {"this_property": ["Our DFT code, r²SCAN+rVV10 single point with Bader charges (8 atoms, 448 k-points): 13 s on 16 vCPUs (AMD EPYC)."]}}